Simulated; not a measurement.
{"formula": "Ca(AsF3)(AsF6)2", "space_group": "P2_12_12_1", "property": "relaxed structure and formation energy", "method": {"name": "r²SCAN", "program": "dft", "known_error": "On oxides and halides in our tests, it missed measured formation enthalpies by 0.07 eV per atom and volumes by 1% on average. Its competing phases and elements may have used any of our builds. Put on one zero, their energies agreed within 0.13 meV per atom in nine of ten, but about one magnetic run in fifty ended in another state."}, "notes": ["The hull is built from a list of measured and predicted phases of these elements, in the same method. Most of those were relaxed by a learned potential and then loosely by DFT, which in a few left the potential's cell as it was.", "A label such as As1 counts that element's sites, in the structure's order.", "The formation energy is relative to fcc Ca, black As (not its usual form) and F₂ molecules.", "Our list of phases has no other structure of this formula, so none was compared.", "The gap of a halide in r²SCAN is typically 25 to 35% too narrow, by our tests."], "caution": "Some of these results are doubtful; see the notes after them.", "values": {"formation_energy_eV_per_atom": -2.624, "energy_above_hull_meV_per_atom": 0, "cohesive_energy_eV_per_atom": 3.88, "band_gap_eV": 6.13, "gap_is_direct": true, "least_direct_gap_eV": 6.13, "density_g_per_cm3": 3.21, "volume_Å3_per_atom": 14.97, "magnetic_order": "none", "dimensions_of_bonding": 3, "is_polar": false, "nearest_neighbours_Å": {"As–F": 1.7, "Ca–F": 2.3}, "neighbours": {"Ca": "8 F at 2.30 to 2.43 Å [CaF₈ triangular dodecahedron]", "As1": "3 F (1 at 1.71, 1 at 1.76 and 1 at 1.77 Å) [AsF₃ trigonal pyramid]", "As2 and As3": "6 F at 1.70 to 1.77 Å [AsF₆ octahedron]", "F1, F2, F3, F5, F8, F10, F11 and F12": "1 As at 1.76 to 1.77 Å and 1 Ca at 2.30 to 2.43 Å", "F4, F6, F7, F9, F13, F14 and F15": "1 As at 1.70 to 1.73 Å"}, "lowest_mixture_of_other_formulas": [{"formula": "Ca(AsF6)2", "space_group": "I-42d", "share_of_atoms": 0.789, "formation_energy_eV_per_atom": -2.71, "structure_is_by_analogy": true}, {"formula": "AsF3", "space_group": "Pna2_1", "share_of_atoms": 0.21, "formation_energy_eV_per_atom": -2.271, "structure_is_from": "the Materials Project"}], "energy_above_that_mixture_meV_per_atom": -6}, "structure": {"cell": {"a": 9.866, "b": 10.415, "c": 11.074}, "sites": [["Ca", "4a", 0.0014, 0.1338, 0.369], ["As", "4a", 0.0347, 0.2595, 0.0185], ["As", "4a", 0.2462, 0.5587, 0.8482], ["As", "4a", 0.2431, 0.0631, 0.6499], ["F", "4a", 0.0217, 0.708, 0.3377], ["F", "4a", 0.0175, 0.9172, 0.4469], ["F", "4a", 0.1394, 0.144, 0.5445], ["F", "4a", 0.1644, 0.4127, 0.8573], ["F", "4a", 0.1527, 0.6197, 0.9714], ["F", "4a", 0.1272, 0.6162, 0.751], ["F", "4a", 0.1241, 0.947, 0.6731], ["F", "4a", 0.1465, 0.0146, 0.2519], ["F", "4a", 0.1812, 0.1558, 0.7644], ["F", "4a", 0.1296, 0.8193, 0.1268], ["F", "4a", 0.1674, 0.2928, 0.3374], ["F", "4a", 0.1566, 0.5003, 0.2263], ["F", "4a", 0.1312, 0.4911, 0.4475], ["F", "4a", 0.1847, 0.0215, 0.0323], ["F", "4a", 0.1975, 0.2827, 0.0679]], "relaxed_in": "r²SCAN", "before_relaxation": {"source": "a calculated one from the Materials Project", "space_group": "P2_12_12_1", "cell": {"a": 10.097, "b": 10.228, "c": 10.902}, "sites": [["Ca", "4a", 0.0002, 0.1301, 0.3714], ["As", "4a", 0.033, 0.2487, 0.0058], ["As", "4a", 0.2396, 0.5632, 0.8406], ["As", "4a", 0.2416, 0.0648, 0.6583], ["F", "4a", 0.0018, 0.6985, 0.3416], ["F", "4a", 0.0056, 0.9118, 0.4537], ["F", "4a", 0.1385, 0.1362, 0.5464], ["F", "4a", 0.1421, 0.4247, 0.8337], ["F", "4a", 0.1416, 0.6317, 0.9584], ["F", "4a", 0.1437, 0.6399, 0.7333], ["F", "4a", 0.146, 0.9267, 0.6662], ["F", "4a", 0.1497, 0.0011, 0.2691], ["F", "4a", 0.1525, 0.1396, 0.7726], ["F", "4a", 0.1556, 0.7951, 0.1529], ["F", "4a", 0.157, 0.2965, 0.3452], ["F", "4a", 0.1576, 0.5009, 0.2239], ["F", "4a", 0.1598, 0.5054, 0.4507], ["F", "4a", 0.1614, 0.0003, 0.0423], ["F", "4a", 0.1994, 0.2682, 0.0352]]}}, "notes_on_the_results": {"notes": ["DFT reaches this structure both by itself and after a learned potential has taken the relaxation's first steps. No distortion of lower symmetry was looked for, except any that an order of spins or orbitals brings, so the crystal may be unstable against one.", "The crystal's relaxation moved far from the starting structure.", "Through its 8 F, Ca shares corners with 8 As. Through its 3 F, As1 shares corners with 2 Ca. Through their 6 F, As2 and As3 each share corners with 3 Ca.", "No moments survive from a start with parallel spins.", "The band gap is direct, at a point near k = (0, 0.23, 0). Here k is in the reciprocal axes of the conventional cell."]}, "run_times": {"relaxation_and_ground_state": ["The learned potential PET-MAD, first guess at the structure, which DFT may not use (76 atoms): 27 s on 4 vCPUs (Intel Xeon).", "r²SCAN single point, 3 runs (76 atoms): from 40 s (8 k-points, spin-polarised) to 1.7 min (3×3×3 k-mesh, spin-polarised) on 16 vCPUs (Intel Xeon), summing to 3.8 min.", "r²SCAN relaxation, 2 runs (76 atoms, 8 k-points): 39 s (5 steps) and 73 s (7 steps) on 16 vCPUs (Intel Xeon).", "r²SCAN single point with band energies, 2 runs (76 atoms, 8 k-points): 75 s (bands at 13 k-points) and 2.9 min (bands at 47 k-points) on 16 vCPUs (Intel Xeon).", "Together these used 2.6 vCPU-hours."]}}